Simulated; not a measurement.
{"material": "amorphous La₅₃Hf₂₃Zr₁₇Si₇ oxide", "nominal_atomic_percent": {"Hf": 8.41, "La": 19.38, "O": 63.44, "Si": 2.56, "Zr": 6.22}, "how_its_cells_were_made": "The learned potential PET-MAD-S 1.6 cooled 6 melts of about 103 atoms (starting temperature 3600 to 4400 K) at 80 to 97 K/ps, with its pressure corrected to DFT's, to 45% of their starting temperature, and then to 300 K in a few ps. VASP, in r²SCAN+rVV10 without spin, then relaxed each glass's atoms and volume at 0 K. Springs kept the hot anions from pairing. So fast a quench leaves more disorder than a real glass has, and the composition may really crystallise or unmix.", "cell": "Number 3 of 6. One cell's values scatter about the glass's.", "atoms_in_the_cell": {"Hf": 9, "La": 20, "O": 66, "Si": 3, "Zr": 6}, "structure": {"method": "A learned potential's quench, last relaxed in r²SCAN+rVV10 by our DFT code.", "cubic_cell_side_angstrom": 11.483, "positions_angstrom": {"Hf": [[4.21, 0.26, 1.4], [9.68, 10.73, 2.32], [0.96, 8.31, 7.12], [2.05, 5.51, 2.16], [4.53, 9.51, 6.74], [0.9, 3.32, 8.38], [1.08, 3.37, 5.24], [6.95, 2.84, 7.08], [4.57, 6.69, 10.43]], "La": [[10.49, 9.28, 9.9], [7.6, 4.69, 10.63], [10.94, 2.89, 1.25], [6.85, 5.81, 5.37], [6.3, 11.17, 4.17], [2.97, 10.22, 9.45], [9.69, 7.6, 1.48], [10.86, 11.37, 6.92], [9.4, 1.76, 9.63], [1.09, 6.27, 10.54], [9.1, 1.97, 4.54], [6.43, 9.55, 0.04], [10.04, 5.73, 7.57], [2.1, 11.4, 4.36], [3.59, 5.98, 7.02], [4.73, 2.81, 3.81], [0.78, 7.94, 4.0], [3.41, 3.09, 11.41], [8.7, 8.72, 5.18], [3.75, 1.85, 7.21]], "O": [[6.14, 7.08, 0.56], [0.58, 6.92, 1.65], [9.12, 9.85, 7.03], [4.24, 8.64, 10.74], [7.09, 4.34, 1.9], [2.41, 1.39, 1.42], [0.64, 9.97, 8.39], [6.55, 10.08, 6.26], [1.44, 8.57, 10.9], [5.29, 10.23, 8.48], [0.03, 1.67, 5.16], [8.49, 6.19, 3.35], [6.47, 2.47, 10.93], [9.55, 11.08, 9.12], [8.94, 1.03, 1.91], [4.55, 0.67, 10.67], [8.19, 1.13, 7.17], [8.07, 3.81, 5.71], [2.96, 7.32, 2.96], [11.4, 0.43, 2.62], [9.47, 3.69, 3.02], [7.67, 8.93, 9.25], [11.28, 4.5, 9.47], [4.06, 9.79, 4.75], [6.67, 8.76, 3.77], [6.14, 6.7, 9.1], [1.39, 4.35, 0.64], [5.16, 4.83, 11.17], [2.73, 2.21, 4.93], [2.29, 3.85, 6.88], [0.8, 9.76, 5.61], [3.03, 8.45, 7.76], [11.43, 1.24, 11.27], [2.77, 10.63, 0.3], [11.35, 1.7, 8.26], [8.82, 11.04, 4.23], [5.43, 6.13, 3.58], [10.18, 8.86, 3.28], [2.53, 2.58, 9.29], [8.42, 9.49, 1.16], [10.74, 7.5, 6.03], [8.87, 2.89, 0.14], [7.12, 0.19, 9.9], [9.3, 5.36, 0.99], [6.32, 0.03, 1.38], [1.88, 6.95, 5.89], [5.67, 1.97, 8.57], [3.19, 11.15, 6.89], [3.23, 6.55, 0.56], [11.28, 4.04, 6.66], [8.09, 3.69, 8.6], [5.47, 4.35, 6.54], [4.21, 0.52, 3.38], [1.1, 4.59, 3.66], [3.1, 5.89, 9.33], [5.0, 7.58, 5.88], [0.05, 7.29, 8.63], [5.0, 2.21, 1.53], [7.91, 7.09, 7.16], [10.87, 10.02, 0.69], [1.7, 9.78, 2.51], [5.69, 1.68, 5.82], [8.77, 6.64, 9.62], [4.54, 9.47, 1.91], [3.77, 4.46, 2.2], [6.96, 1.98, 3.43]], "Si": [[7.58, 7.39, 8.75], [8.6, 4.89, 2.4], [5.91, 1.27, 10.01]], "Zr": [[4.78, 8.18, 3.77], [7.49, 10.7, 7.99], [5.42, 5.57, 1.65], [0.93, 11.38, 0.97], [2.75, 8.63, 1.08], [7.2, 1.94, 1.39]]}}, "density": {"method": "The volume that VASP's r²SCAN+rVV10 gave after the learned potential's quench.", "known_error": "It was 4% from the measured density (root mean square) in 45 oxide glasses and dense films.", "g_per_cm3": 6.66}, "thermal_conductivity": {"method": "Calculated by the harmonic theory of Allen and Feldman, in r²SCAN+rVV10 without spin, by our plane-wave PAW DFT code. That relaxed the cell's atoms again at its volume, to 0.003 eV/Å, and found its force constants by perturbation theory, at 500 eV and Γ. They were interpolated to 4×4×4 wavevectors, with the long-ranged forces of the Born charges. A mode's diffusivity sums its couplings to the others by the heat flux, and we gave that sum's delta function a Gaussian's standard deviation of 0.92 meV, which is four spacings of the lower half of the modes. The modes have Bose–Einstein statistics, and the structure is frozen at every temperature. Anharmonicity, the long free paths of sound waves, any electrons' heat and a film's interfaces are left out.", "known_error": "It usually reads low, and it failed its check on films. For about 55 bulk oxide glasses at room temperature, it gave a median 0.8 of the measured value, and 0.65 to 1.1 for eight in ten. About a quarter of those were measured as diffusivities, which we multiplied by our own heat capacities. For 19 oxide and nitride films the median was 0.8 too, but that range was 0.5 to 1.6, and it predicted the changes between one laboratory's films no better than assuming none. In–Zn and In–Ga–Zn oxides read 0.45 to 0.75, and no oxide of Hf or Zr could be checked. Other temperatures are nearly unchecked, and the cold values can be much lower still, as Si₃N₄'s was at 100 K.", "at_300_k_w_per_m_k": 0.717, "along_x_y_and_z_at_300_k_w_per_m_k": [0.709, 0.707, 0.735], "by_temperature_w_per_m_k": {"100 K": 0.385, "150 K": 0.516, "200 K": 0.609, "250 K": 0.673, "300 K": 0.717, "400 K": 0.769, "500 K": 0.798, "600 K": 0.815}}, "dielectric_response": {"method": "Perturbation theory in r²SCAN+rVV10 by our DFT code, on a shifted 2×2×2 mesh, with the ions' part from the harmonic modes at Γ. One soft mode can dominate that part in a cell.", "known_error": "These weren't themselves checked against measurements. In 356 oxide cells both constants were a median 2% above those of a method in VASP, whose static constant erred by about 25% against measured oxides. That one was 1.6 to 1.8 times too high for five of nine films with much La or Zr, and only 0.4 to 0.6 of the four highest measured constants, those of Nb₂O₅, SrTa₂O₆, LaLuO₃ and a bismuth borate.", "electronic_dielectric_constant": 4.21, "static_dielectric_constant": 24.4, "mean_born_charges_e": {"Hf": 4.65, "La": 4.19, "O": -2.5, "Si": 3.33, "Zr": 4.88}}, "run_times": ["r²SCAN+rVV10 relaxation, perturbation theory with a field and Allen–Feldman sums in our DFT code (104 atoms): 873 s on 16 vCPUs (AMD EPYC)."]}